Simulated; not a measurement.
{"formula": "BaHfS3", "space_group": "Pnma", "property": "refractive index and optical absorption", "method": {"name": "r²SCAN by independent particles, moved to HSE06's gap, without excitons, local fields, phonons or spin–orbit coupling", "program": "dft", "known_error": "In our tests on 54 crystals with direct gaps over 1.2 eV, it missed the refractive index measured below the gap by 3% on average, while Abbe numbers were about a quarter too high, and absorption near the edge was often only half the measured."}, "notes": ["The onsets share the error of HSE06's gap. In our tests on 150 semiconductors to which it gave 1 to 4 eV, HSE06 missed the measured gap by 0.3 eV on average, and was up to about 1 eV too narrow in ionic ones.", "The remaining notes are on the crystal's structure and ground state.", "A crystal with this formula and space group has been made, but this one began from another, predicted structure, and needn't have the same arrangement of atoms.", "The gap in r²SCAN is typically 20 to 30% too narrow, by our tests."], "caution": "Some of these results are doubtful; see the notes after them.", "values": {"refractive_index_at_long_wavelengths": 2.52, "electronic_permittivity": 6.35, "refractive_index_at_589_nm": 2.72, "refractive_index_at_589_nm_by_polarisation": {"along a": 2.64, "along b": 2.86, "along c": 2.67}, "birefringence_at_long_wavelengths": 0.131, "birefringence_at_589_nm": 0.218, "abbe_number": null, "onset_of_direct_absorption_at_1_per_μm_eV": 2.51, "onset_above_band_gap_eV": 0.84, "onset_of_direct_absorption_at_10_per_μm_eV": 3.48, "direct_absorption_at_589_nm_per_μm": 0.3, "efficiency_of_an_ideal_solar_cell_0.5_μm_thick_by_direct_absorption_percent": 11.6}, "structure": {"cell": {"a": 8.785, "b": 3.864, "c": 14.423}, "sites": [["Ba", "4c", 0.0638, 0.25, 0.1751], ["Hf", "4c", 0.3364, 0.25, 0.9418], ["S", "4c", 0.2185, 0.25, 0.7897], ["S", "4c", 0.3269, 0.25, 0.5049], ["S", "4c", 0.4793, 0.25, 0.1022]], "relaxed_in": "r²SCAN", "starting_structure": "a calculated one from the Materials Project"}, "ground_state": {"method": "r²SCAN", "program": "dft", "energy_above_hull_meV_per_atom": 0, "magnetic_order": "none"}, "notes_on_the_results": {"notes": ["Every transition is moved up by 0.50 eV, which makes the least direct gap 1.67 eV, as in HSE06. That is also its band gap.", "The transition across r²SCAN's least direct gap, at Γ, is forbidden or nearly so: its Kane energy 2|p|²/m is under 0.01 eV. The first transition at that point whose mean Kane energy is 1 eV or more lies 1.67 eV higher.", "Direct absorption that is under 1 per μm, but can still matter in a thick piece, begins at the least direct gap of 1.67 eV.", "Some polarisation reaches 1 per μm at 2.22 eV, and at 2.68 eV all of them do, a spread of 0.46 eV. By axis, it is first reached at 2.68 eV along a, 2.22 eV along b and 2.65 eV along c.", "Up to 9 eV, the mean ε₂, smoothed by 0.1 eV, has peaks of 9.0 at 4.1 eV and 8.5 at 7.2 eV.", "Light of 589 nm lies above the direct gap, so the index there is the real part of a complex one, which we haven't tested and which can change fast with the wavelength. The mean index rises by 0.1821 from 656 to 486 nm, for an Abbe number of 9.5, which doesn't count, since the crystal absorbs at or near those wavelengths.", "Sunlight (AM1.5G) offers 23.3 mA/cm² above the band gap of 1.67 eV, of which a film 500 nm thick on a mirror, with no reflection at its front, absorbs 9.3. With only the radiative loss of a perfect absorber with that gap, a film's efficiency would be 11.6%."]}, "run_times": {"this_property": ["HSE06 single point with band energies (20 atoms, 32 k-points, bands at 2 k-points): 31 s on 32 vCPUs (AMD EPYC).", "r²SCAN single point with independent-particle optics (20 atoms, 36 k-points, 18-point k-mesh for the optics, 238 bands, k·p interpolation between the k-points): 1.9 min on 4 vCPUs (AMD EPYC).", "r²SCAN single point with independent-particle optics (20 atoms, 36 k-points, 1 k-point for the optics, 70 empty bands): 35 s on 4 vCPUs (AMD EPYC).", "Together these used 27 vCPU-minutes."]}}